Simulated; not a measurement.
{"formula": "Ti5Si3", "space_group": "I4/mcm", "property": "electric field gradients and quadrupole couplings", "method": {"name": "r²SCAN", "program": "dft", "known_error": "In our tests on 74 crystals, none a known magnet or with a U, 83 quadrupole couplings lay typically 10% from the measured ones, but small ones can be far off, and in four salts with nearly degenerate d orbitals Fe's Mössbauer splittings were mostly 1.6 to 3 times too large."}, "notes": ["The gradients are for atoms at rest. Vzz is the tensor's principal value of largest size. A coupling is the size of eQVzz/h, for the isotope's tabulated quadrupole moment Q (Stone, IAEA, INDC(NDS)-0833, 2021). A site's number counts its element's sites in the structure's order.", "The gradients are those of the magnetic state, whose order, uneven filling of the orbitals or slight distortion can give a site a gradient or an asymmetry that the structure's symmetry forbids. Where it makes a site's atoms differ, the largest is given. An NQR line leaves out the hyperfine field of that order, which would split it."], "caution": "Some of these results are doubtful; see the notes after them.", "values": {"sites": {"Ti1": {"Vzz_1e21_V_per_m2": 4.68, "asymmetry": 0.0, "Vzz_axis": "along c (towards a neighbouring Si)", "isotope": "49Ti", "quadrupole_coupling_size_MHz": 27.9, "highest_NQR_line_MHz": 5.99}, "Ti2": {"Vzz_1e21_V_per_m2": -0.55, "asymmetry": 0.67, "Vzz_axis": "towards a neighbouring Ti", "isotope": "49Ti", "quadrupole_coupling_size_MHz": 3.3, "highest_NQR_line_MHz": 0.674}, "Si1": {"Vzz_1e21_V_per_m2": 1.05, "asymmetry": 0.0}, "Si2": {"Vzz_1e21_V_per_m2": 1.95, "asymmetry": 0.83}}}, "structure": {"cell": {"a": 6.545, "c": 11.481}, "sites": [["Ti", "4c", 0, 0, 0], ["Ti", "16l", 0.1666, 0.6666, 0.1505], ["Si", "4a", 0, 0, 0.25], ["Si", "8h", 0.3706, 0.8706, 0]], "relaxed_in": "r²SCAN", "starting_structure": "a calculated one from the Alexandria database"}, "ground_state": {"method": "r²SCAN", "program": "dft", "energy_above_hull_meV_per_atom": 47, "magnetic_order": "antiferromagnetic"}, "notes_on_the_results": {"notes": ["At Si1 and Si2, a coarser mesh of k-points may change the gradient by up to a quarter, or by 0.04 × 10²¹ V/m² where it is small.", "Where the asymmetry is near 1, Vzz's sign and axis say little.", "The remaining notes are on the crystal's structure and ground state.", "The crystal lies 47 meV per atom above another structure of this formula, a measured one (COD 1541130) in space group P6_3/mcm.", "DFT often gives a metal weak moments that the real one lacks, so this one's may not be real."]}, "run_times": {"this_property": ["r²SCAN single point with electric field gradients, 2 runs (32 atoms, spin-polarised): 24 s (192 k-points) and 29 s (128 k-points) on 16 vCPUs (AMD EPYC)."]}}